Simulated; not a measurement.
{"formula": "BaTiV2O8", "space_group": "P-3m1", "property": "relaxed structure and formation energy", "method": {"name": "r²SCAN", "program": "dft", "known_error": "On oxides and halides in our tests, it missed measured formation enthalpies by 0.07 eV per atom and volumes by 1% on average. Its competing phases and elements may have used any of our builds. Put on one zero, their energies agreed within 0.13 meV per atom in nine of ten, but about one magnetic run in fifty ended in another state."}, "notes": ["A learned potential took the relaxation's first steps, and DFT finished it. No distortion of lower symmetry was looked for, except any that an order of spins or orbitals brings, so the crystal may be unstable against one.", "The hull is built from a list of measured and predicted phases of these elements, in the same method. Most of those were relaxed by a learned potential and then loosely by DFT, which in a few left the potential's cell as it was.", "In our tests the cohesive energies of 22 transition metals missed by 0.4 eV per atom on average, and a compound carries its elements' errors in proportion.", "A label such as O1 counts that element's sites, in the structure's order.", "The formation energy is relative to bcc Ba, ω-Ti (lower in r²SCAN than its usual form), bcc V and O₂ molecules.", "In our tests on thirteen oxides of pentavalent V, the gap in r²SCAN was from 13% narrower than the measured one to 30% wider, and more often wider."], "caution": "Some of these results are doubtful; see the notes after them.", "structure": {"cell": {"a": 5.505, "c": 7.115}, "sites": [["Ba", "1a", 0, 0, 0], ["Ti", "1b", 0, 0, 0.5], ["V", "2d", "1/3", "2/3", 0.2603], ["O", "2d", "1/3", "2/3", 0.029], ["O", "6i", 0.1607, 0.8393, 0.3331]], "relaxed_in": "r²SCAN", "before_relaxation": {"source": "a calculated one, made by putting other elements into a structure from the Materials Project or the Crystallography Open Database and relaxing it with the learned potential PET-OMat", "space_group": "P-3m1", "cell": {"a": 5.593, "c": 7.226}, "sites": [["Ba", "1a", 0, 0, 0], ["Ti", "1b", 0, 0, 0.5], ["V", "2d", "1/3", "2/3", 0.2625], ["O", "2d", "1/3", "2/3", 0.0301], ["O", "6i", 0.1599, 0.8401, 0.3345]]}}, "values": {"formation_energy_eV_per_atom": -2.978, "energy_above_hull_meV_per_atom": 0, "cohesive_energy_eV_per_atom": 6.21, "band_gap_eV": 2.67, "gap_is_direct": true, "least_direct_gap_eV": 2.67, "density_g_per_cm3": 3.69, "volume_Å3_per_atom": 15.56, "magnetic_order": "none", "dimensions_of_bonding": 3, "is_polar": false, "nearest_neighbours_Å": {"V–O": 1.65, "Ti–O": 1.94, "Ba–O": 2.82}, "neighbours": {"Ba": "12 O (6 at 2.82 and 6 at 3.19 Å)", "Ti": "6 O at 1.94 Å [TiO₆ octahedron, angles 86 to 94°]", "V": "4 O (1 at 1.65 and 3 at 1.73 Å) [VO₄ tetrahedron]", "O1": "1 V at 1.65 Å and 3 Ba at 3.19 Å", "O2": "1 V at 1.73 Å, 1 Ti at 1.94 Å (V–O–Ti 160°) and 1 Ba at 2.82 Å"}, "shortest_distances_of_other_pairs_Å": {"Ba–Ti": 3.56, "Ti–V": 3.61, "Ba–V": 3.68}, "lowest_mixture_of_other_formulas": [{"formula": "BaV2O6", "space_group": "C222", "share_of_atoms": 0.75, "formation_energy_eV_per_atom": -2.843, "structure_is_from": "the Materials Project"}, {"formula": "TiO2", "space_group": "I4_1/amd", "share_of_atoms": 0.25, "formation_energy_eV_per_atom": -3.326, "structure_is_from": "the Materials Project"}], "energy_above_that_mixture_meV_per_atom": -14}, "notes_on_the_results": {"notes": ["Through its 12 O, Ba shares faces with 2 Ti, and edges with 6 Ba and 6 V. Through its 6 O, Ti shares faces with 2 Ba, and corners with 6 V. Through its 4 O, V shares edges with 3 Ba, and corners with 3 Ti.", "The TiO₂ in the mixture lies 14 meV per atom below its usual form, which is in space group P4_2/mnm (COD 9001681).", "Another structure of this formula, one built by analogy with a form of BaTiP₂O₈, in space group C2/m, lies 1 meV per atom above the crystal, which counts as a tie, and has nearly the same volume.", "No moments survive from a start with parallel spins.", "The band gap is direct, at Γ."]}, "run_times": {"relaxation_and_ground_state": ["r²SCAN single point, 2 runs (12 atoms): 8 s (4×4×4 k-mesh, spin-polarised) and 10 s (288 k-points) on 4 vCPUs (Intel Xeon 6975P-C).", "r²SCAN relaxation (12 atoms, 4×4×4 k-mesh, 6 steps): 11 s on 16 vCPUs (Intel Xeon).", "r²SCAN single point with band energies, 2 runs (12 atoms, 4×4×4 k-mesh): 4 s (bands at 7 k-points) and 8 s (bands at 38 k-points) on 4 vCPUs.", "Together these used 4.9 vCPU-minutes."]}}